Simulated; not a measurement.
{"formula": "C20H14O10Zn", "space_group": "P-1", "property": "spin–orbit splittings at the band edges", "method": {"name": "r²SCAN with spin–orbit coupling", "program": "dft", "known_error": "In our tests on 11 semiconductors with no atom heavier than tellurium, r²SCAN's split-off energies were typically 5% under the measured ones (in Carrier and Wei, arXiv:cond-mat/0403409), while its gaps are usually too narrow, and its spin splittings have had only one test against measurement (Sakano et al., arXiv:1205.3005)."}, "notes": ["The bands, and so the gap, were made self-consistent with spin–orbit coupling, with no atom moved.", "The crystal has an inversion, which with time reversal keeps every level twofold, so no band's spins are split.", "Coordinates of k are in the reciprocal axes of the conventional cell.", "The remaining notes are on the crystal's structure and ground state.", "In a crystal of molecules, the gap in r²SCAN+rVV10 was typically 35 to 45% narrower than by G₀W₀ in our tests."], "values": {"r²SCAN_gap_without_the_coupling_eV": 2.72, "r²SCAN_gap_with_the_coupling_eV": 2.72, "valence_top_at": "near k = (0.46, 0.29, 0.13)", "conduction_bottom_at": "zone-boundary point k = (0.5, 0.5, 0)", "valence_spin_splitting_meV": 0, "valence_spin_splitting_coefficient_α_eV_Å": 0, "conduction_spin_splitting_meV": 0, "conduction_spin_splitting_coefficient_α_eV_Å": 0}, "structure": {"cell": {"a": 6.54, "b": 6.691, "c": 10.324, "alpha": 84.52, "beta": 89.52, "gamma": 66.65}, "sites": [["Zn", "1a", 0, 0, 0], ["H", "2i", 0.1312, 0.3079, 0.9283], ["H", "2i", 0.0873, 0.3116, 0.4592], ["H", "2i", 0.129, 0.5893, 0.0724], ["H", "2i", 0.1597, 0.3147, 0.6961], ["H", "2i", 0.156, 0.8059, 0.3794], ["H", "2i", 0.2258, 0.2928, 0.2323], ["H", "2i", 0.461, 0.7483, 0.225], ["C", "2i", 0.2197, 0.8127, 0.7597], ["C", "2i", 0.2502, 0.2892, 0.4963], ["C", "2i", 0.2914, 0.2903, 0.627], ["C", "2i", 0.3223, 0.7767, 0.4138], ["C", "2i", 0.3664, 0.7756, 0.5451], ["C", "2i", 0.3895, 0.2651, 0.2713], ["C", "2i", 0.4213, 0.258, 0.4074], ["C", "2i", 0.4397, 0.7647, 0.8117], ["C", "2i", 0.484, 0.7534, 0.9551], ["C", "2i", 0.4946, 0.7433, 0.3283], ["O", "2i", -0.0008, 0.2859, 0.8989], ["O", "2i", 0.0472, 0.8537, 0.8198], ["O", "2i", 0.1952, 0.811, 0.6282], ["O", "2i", 0.3245, 0.3732, 0.0017], ["O", "2i", 0.334, 0.8715, 0.0249]], "relaxed_in": "r²SCAN+rVV10", "starting_structure": "a measured one from the Crystallography Open Database"}, "ground_state": {"method": "r²SCAN+rVV10", "program": "dft", "energy_above_hull_meV_per_atom": 190, "magnetic_order": "none"}, "notes_on_the_results": {"notes": ["Without the coupling, neither edge is a threefold level that lies clear of the other bands, so no split-off energy is given."]}, "run_times": {"this_property": ["r²SCAN single point, 2 runs (45 atoms): 9 s (24 k-points) and 18 s (90 k-points) on 16 vCPUs (Intel Xeon).", "r²SCAN single point with band energies, 3 runs (45 atoms, 24 k-points): from 12 s (bands at 15 k-points) to 22 s (bands at 88 k-points) on 16 vCPUs (Intel Xeon), summing to 49 s.", "r²SCAN+SOC single point with band energies (45 atoms, 24 k-points, with a search for the band edges over many further k-points): 23 s on 16 vCPUs (Intel Xeon).", "Together these used 26 vCPU-minutes."]}}